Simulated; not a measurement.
{"formula": "Ga2SbAs", "space_group": "I-42d", "property": "point defect", "of": {"defect": "As vacancy"}, "method": {"name": "DD-RSH-CAM supercell at one k-point, with the atoms held where r²SCAN+rVV10 left them after a search in PBEsol, and corrected for its size", "program": "Our DFT code for the hybrid's energies, with VASP 6.6.1 for the search and the defect's orbitals, our DFT code for the band gap and the permittivities, and pydefect 0.10.1 for the correction", "known_error": "Seven anion vacancies' levels were 0.2 eV from measured ones on average. Those checks against measurement, and any on this hybrid's levels in the notes, took its energies from VASP, and weren't repeated with our DFT code's, which are used here."}, "notes": ["Charges from +3 to −3 were calculated, in a supercell of 48 atoms whose images lie 11.0 Å apart. There, at one mean-value k-point, away from Γ, VASP relaxed 18 defect structures with PBEsol, and then, with r²SCAN+rVV10, the best at each charge that the defect held. A relaxation stops, often at its first step in the second functional, once it is predicted to gain under 4 meV more in the first or 8 meV in the second, and that gain is counted. One that runs out of steps may have up to 50 meV left. The size correction (after Kumagai and Oba) uses a static permittivity of 15.0 to 15.2 by axis.", "The remaining notes are on the crystal's structure and ground state.", "Without spin–orbit coupling, a narrow gap in r²SCAN+rVV10 of a compound of Sb, Te, Hg or Tl can be too wide as well as too narrow.", "With spin–orbit coupling a gap in r²SCAN+rVV10 is usually too narrow, so it needn't be nearer the real one than the gap without."], "structure": {"cell": {"a": 5.88, "c": 11.717}, "sites": [["Ga", "8d", 0.2749, 0.25, 0.125], ["Sb", "4a", 0, 0, 0], ["As", "4b", 0, 0, 0.5]], "relaxed_in": "r²SCAN+rVV10", "starting_structure": "a calculated one from the Alexandria database"}, "values": {"host_band_gap_eV": 1.21, "stable_charges": [1, -1], "further_charges_may_be_stable": true, "transition_levels": [{"charges": "+1/-1", "above_valence_band_eV": 0.32, "below_conduction_band_eV": 0.89}]}, "ground_state": {"method": "r²SCAN+rVV10", "program": "our DFT code", "energy_above_hull_meV_per_atom": 17, "magnetic_order": "none"}, "notes_on_the_results": {"notes": ["VASP then ran DD-RSH-CAM on five of the defect's structures and on the perfect cell, with the atoms held. Those are the states that were stable in r²SCAN or might become so, and the hybrid hasn't tested any other charge. The valence-band top is the perfect cell's highest level, moved by r²SCAN's step from its k-point to the true top, and the gap of 1.2 eV is DD-RSH-CAM's by our DFT code. These values leave out spin–orbit coupling, which narrows the ground state's gap by 0.15 eV. DD-RSH-CAM's share of exact exchange falls from 100% at short range to 7% at long range, which is the inverse of the crystal's electronic permittivity, and is half way between at 0.4 Å. Our DFT code then ran each of VASP's DD-RSH-CAM supercells again, with its own PAW files, starting from VASP's spins, and sought no other spin. The hybrid's energies and forces, the potentials for its size corrections and the perfect cell's levels are all our DFT code's. VASP's runs give only the shapes and heights of the defect's orbitals, which decide whether a state counts, and the atoms' shares of the spin.", "As the Fermi level rises through the gap, the defect's charge goes from +1 to −1. (+1/−1) lies 0.32 eV above the valence-band top and 0.89 eV below the conduction-band bottom. It takes more than one electron at once, but there the charge 0 lies 0.06 eV higher, so near that a negative U isn't shown.", "Counting from the valence-band top, the study from r²SCAN+rVV10's energies, in HSE06's gap of 1.1 eV, has (+1/−1) at 0.26 eV. That puts (+1/−1) 0.81 eV below HSE06's conduction-band bottom.", "At a charge of +1, its 4 nearest Ga (at first 2.46 Å away) move by up to 0.4 Å outwards and 0.5 Å inwards. At a charge of −1, its 4 nearest Ga (at first 2.46 Å away) move about 0.35 Å inwards."]}, "run_times": {"this_property": ["Our DFT code, r²SCAN DFPT permittivity and Born charges with their ground state (8 atoms, 200 k-points, further k-points of its own for the field's response): 61 s on 16 vCPUs (AMD EPYC).", "Our DFT code, RPA@r²SCAN dielectric matrix at one q-point with its ground state (8 atoms, 4 k-points, 845 empty bands, 150 eV screening cutoff): 19 s on 16 vCPUs (AMD EPYC).", "Our DFT code, DD-RSH-CAM single point (8 atoms, 75 k-points): 25 s on 16 vCPUs (AMD EPYC).", "Our DFT code, DD-RSH-CAM's screened stand-in single point with band energies (8 atoms, 75 k-points, bands at 3 k-points): 49 s on 16 vCPUs (AMD EPYC).", "Our DFT code, r²SCAN single point, 2 runs (8 atoms): 12 s (200 k-points) and 13 s (75 k-points) on 4 vCPUs.", "Our DFT code, r²SCAN single point with band energies, 3 runs (8 atoms): from 8 s (5×5×5 k-mesh, bands at 4 k-points) to 15 s (147 k-points, bands at 3 k-points) on 4 vCPUs (Intel Xeon), summing to 37 s.", "Our DFT code, HSE06 single point with band energies (8 atoms, 75 k-points, bands at 2 k-points): 61 s on 16 vCPUs (AMD EPYC).", "Our DFT code, r²SCAN DFPT Γ-point phonons, permittivity and Born charges with their ground state (8 atoms, 200 k-points, further k-points of its own for the field's response): 78 s on 16 vCPUs (AMD EPYC).", "pydefect, finite-size charge corrections, 27 runs: 2 to 3 s each on 4 vCPUs, summing to 74 s.", "Our DFT code, DD-RSH-CAM single point of a supercell, 6 runs (1 k-point): from 82 s (47 atoms) to 9.8 min (47 atoms, spin-polarised) on 4 vCPUs (Intel Xeon), summing to 26 min.", "Its runs, timed or not, include those on the perfect crystal, and the semilocal search for the defect's structures."]}}